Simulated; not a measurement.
{"formula": "BiBSe3O9", "space_group": "P2_1/c", "property": "band gap", "method": {"name": "HSE06, without phonons or spin–orbit coupling, but for the values that name the coupling", "program": "dft", "known_error": "In our tests on 56 compounds of Tl, Pb or Bi, HSE06 without spin–orbit coupling missed the measured gap by 0.5 eV on average, and was usually too wide."}, "notes": ["The change that spin–orbit coupling makes to the gap is from HSE06 made self-consistent with it.", "HSE06's band edges weren't searched for again with the coupling, so its gap with that may really be narrower.", "In our tests on 16 gaps under 4 eV, HSE06 with the coupling was 0.2 eV narrower than measured on average, and it can be 1 eV narrower in an ionic crystal.", "Coordinates of k are in the reciprocal axes of the conventional cell."], "caution": "The crystal's structure or ground state is in some doubt; see the notes after the results.", "structure": {"cell": {"a": 7.53, "b": 7.54, "c": 15.366, "beta": 119.55}, "sites": [["Bi", "4e", 0.071, 0.0498, 0.268], ["B", "4e", 0.3526, 0.0322, 0.5608], ["Se", "4e", 0.0539, 0.2034, 0.9617], ["Se", "4e", 0.3639, 0.724, 0.4481], ["Se", "4e", 0.4068, 0.1339, 0.7502], ["O", "4e", 0.0466, 0.6806, 0.6665], ["O", "4e", 0.1135, 0.7479, 0.362], ["O", "4e", 0.2147, 0.0384, 0.0112], ["O", "4e", 0.2229, 0.1194, 0.465], ["O", "4e", 0.2656, 0.0461, 0.6265], ["O", "4e", 0.2759, 0.0308, 0.7981], ["O", "4e", 0.3096, 0.1593, 0.2285], ["O", "4e", 0.3753, 0.6612, 0.0475], ["O", "4e", 0.4372, 0.6108, 0.89]], "relaxed_in": "r²SCAN", "starting_structure": "a calculated one from the Open Quantum Materials Database"}, "values": {"band_gap_eV": 4.72, "gap_type": "indirect", "valence_top_at": "Γ", "conduction_bottom_at": "zone-boundary point k = (0.5, 0, −1)", "least_direct_gap_eV": 4.81, "least_direct_gap_at": "Γ", "band_gap_with_spin_orbit_eV": 4.11, "least_direct_gap_with_spin_orbit_eV": 4.16}, "ground_state": {"method": "r²SCAN", "program": "dft", "energy_above_hull_meV_per_atom": 0, "band_gap_eV": 3.86, "band_gap_with_spin_orbit_eV": 3.32, "magnetic_order": "none"}, "notes_on_the_results": {"notes": ["The remaining notes are on the crystal's structure and ground state.", "The ground state's band edges weren't searched for again with spin–orbit coupling, so its gap with that may be too wide."]}, "run_times": {"this_property": ["HSE06 single point with band energies, 2 runs (56 atoms, 8 k-points): 38 s (bands at 1 k-point) and 49 s (bands at 4 k-points) on 32 vCPUs (Intel Xeon).", "HSE06+SOC single point with band energies (56 atoms, 8 k-points, bands at 1 k-point): 5.0 min on 32 vCPUs (Intel Xeon).", "Together these used 3.5 vCPU-hours."]}}